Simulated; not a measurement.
{"formula": "TiAgIn2", "space_group": "P4/mmm", "property": "magnetic ground state among collinear orders", "method": {"name": "r²SCAN", "program": "dft", "known_error": "On metals with no moment on V to Ni or in an f shell in our tests, it told rightly whether a magnet has a net moment or is an antiferromagnet in 4 of 7, gave moments to 7 of 18 that have no magnetic order, and made weak magnets' moments several times too large. Its competing phases and elements may have used any of our builds. Put on one zero, their energies agreed within 0.13 meV per atom in nine of ten, but about one magnetic run in fifty ended in another state."}, "notes": ["The moments are spins alone, and a site's is that within a sphere whose radius is about 0.4 of its atom's shortest bond.", "r²SCAN can give a metal moments that are too large, or that the real one lacks, and can choose the wrong order."], "caution": "Some of these results are doubtful; see the notes after them.", "values": {"magnetic_order": "antiferromagnetic", "kind_of_order_is_decided_in_this_method": true, "net_moment_μB_per_formula_unit": 0.0, "site_moments_μB": {"Ti": [0.99, -0.99]}, "list_of_orders": [{"order": "the ground state's order (spins opposed in all of the Ti–Ti pairs at 4.36 Å)", "energy_meV_per_magnetic_atom": -24}, {"order": "parallel spins (0.2 μB on Ti)", "energy_meV_per_magnetic_atom": 0}]}, "structure": {"cell": {"a": 4.385, "c": 4.048}, "sites": [["Ti", "1a", 0, 0, 0], ["Ag", "1c", 0.5, 0.5, 0], ["In", "2e", 0, 0.5, 0.5]], "relaxed_in": "r²SCAN", "starting_structure": "a calculated one from the Alexandria database"}, "ground_state": {"method": "r²SCAN", "program": "dft", "energy_above_hull_meV_per_atom": 33}, "notes_on_the_results": {"notes": ["By their coarse meshes of k-points, the list's energies can be several meV off.", "Spins are parallel out to 4.05 Å, and opposed in all of the Ti–Ti pairs at 4.39 Å and in all at 5.97 Å. The spins form alternating (110) layers, 3.1 Å apart.", "This is the lowest state found from eight collinear starts. The list's distances and energies, per Ti, are from rougher runs with fewer k-points, on the structure relaxed from parallel spins. With the two compared states relaxed and with the full k-points, this state lies 30 meV per Ti below the state without moments."]}}